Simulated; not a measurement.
{"material": "amorphous Sn₀.₆La₀.₄O₁.₈ on 4H-SiC", "family": "amorphous insulators on GaN and silicon carbide", "design": {"channel": "4H-SiC", "host": "Sn", "guest": "La", "share": 0.4, "nitrogen": 0}, "what": "one periodic stack of amorphous Sn₀.₆La₀.₄O₁.₈ and 4H-SiC(0001), with two interfaces", "formula": "La14Sn21C120H24O75Si120", "method": "Quenched from the melt with the learned potential PET-MAD, and partly relaxed in r²SCAN with the channel's inner planes held. The barriers use this stack's line-up, HSE06 edges for the channel, and dielectric-dependent PBE0 edges for the vibrating glass. The channel is two mirrored halves, whose backs are capped with hydrogen and face each other across a gap.", "check_against_measurements": {"summary": "Barriers for holes were compared with 18 photoemission values from three groups, mostly of simple oxides on GaN. A change of insulator within one group's values was 0.63 eV off, against 1.03 eV for predicting no change, but among the metal oxides alone it was hardly better than predicting no change. Barriers for electrons failed the same check (1.6 eV off, no better than no change), and oxynitrides, the interface's own dipole and the other properties are unchecked.", "properties": {"barrier for holes": {"bar": "missed, with an error in a change of 0.63 eV, where 0.5 was allowed and predicting no change gives 1.03", "least_change_taken_as_resolved": "0.65 eV"}}, "failed": {"barrier for electrons": "an error in a change of 1.63 eV, against a bar of 0.50 and 1.60 for predicting no change"}}, "known_limit": "Against 12 measured cases on GaN and SiC, ten of this method's conduction edges were within about 0.8 eV, as often high as low. MgO's was about 3 eV too low, and that of an oxide of Al and Ti 1.5 eV too high. So a change in the barrier for electrons between insulators was no better than predicting none.", "caveats": ["By our own rule, a cell is partly crystallised if its cations' strongest Bragg peak is over half a perfect crystal's. Glassy ones have 0.15 to 0.4 of it, and some lie between.", "The hybrid's gaps of these glasses can miss those of real films by about 2 eV either way. Silica's is 9.9 eV against a measured 8.9 (Afanas'ev and Stesmans, 2000), and MgO's barriers on GaN are 2.3 eV for holes and 0.1 for electrons, against a measured 1.2 and 2.8 (Supardan and colleagues, 2019)."], "quench_ps": 13.8, "partly_crystallised": false, "strongest_bragg_peak_of_the_cations": 0.254, "barriers_ev": {"electrons": -1.277, "holes": 2.167}, "r2scan_gap_at_one_k_point_ev": 1.36, "largest_force_left_ev_angstrom": 0.591, "structure_from_learned_potential": {"lattice_angstrom": [[9.228, 5.328, 0.0], [-9.228, 5.328, 0.0], [0.0, 0.0, 45.569]], "sites_fractional": [["Si", 0.0004, 0.5, 0.6017], ["Si", 0.1653, 0.8322, 0.6002], ["Si", 0.9969, 0.9995, 0.6025], ["Si", 0.1637, 0.333, 0.6019], ["Si", 0.3288, 0.6676, 0.5992], ["Si", 0.327, 0.1609, 0.6042], ["Si", 0.4941, 0.5054, 0.6041], ["Si", 0.6623, 0.833, 0.602], ["Si", 0.5004, 0.0024, 0.5999], ["Si", 0.6649, 0.3348, 0.6025], ["Si", 0.8299, 0.6676, 0.6015], ["Si", 0.8319, 0.1683, 0.601], ["C", 0.1623, 0.6654, 0.5861], ["C", 0.3324, 0.0001, 0.5871], ["C", 0.1641, 0.1658, 0.5884], ["C", 0.3292, 0.4997, 0.5872], ["C", 0.4989, 0.8344, 0.5868], ["C", 0.4955, 0.3345, 0.5903], ["C", 0.6627, 0.6671, 0.5879], ["C", 0.8303, 0.9997, 0.588], ["C", 0.6665, 0.1694, 0.5871], ["C", 0.8324, 0.5003, 0.588], ["C", 0.9985, 0.8345, 0.5876], ["C", 0.9981, 0.3333, 0.5873], ["Si", 0.1655, 0.6661, 0.5457], ["Si", 0.3331, 0.0004, 0.5462], ["Si", 0.1665, 0.1664, 0.5469], ["Si", 0.3328, 0.4994, 0.5464], ["Si", 0.5002, 0.8335, 0.5459], ["Si", 0.4988, 0.3337, 0.5477], ["Si", 0.6655, 0.6664, 0.5467], ["Si", 0.8328, 0.9997, 0.5465], ["Si", 0.6668, 0.1675, 0.5461], ["Si", 0.8331, 0.4999, 0.5467], ["Si", 0.9997, 0.8338, 0.5464], ["Si", 0.9998, 0.3334, 0.5463], ["C", 0.1667, 0.5, 0.5324], ["C", 0.3333, 0.8333, 0.5324], ["C", 0.1667, 1.0, 0.5324], ["C", 0.3333, 0.3333, 0.5324], ["C", 0.5, 0.6667, 0.5324], ["C", 0.5, 0.1667, 0.5324], ["C", 0.6667, 0.5, 0.5324], ["C", 0.8333, 0.8333, 0.5324], ["C", 0.6667, 1.0, 0.5324], ["C", 0.8333, 0.3333, 0.5324], ["C", 0.0, 0.6667, 0.5324], ["C", 0.0, 0.1667, 0.5324], ["Si", 0.1667, 0.5, 0.4909], ["Si", 0.3333, 0.8333, 0.4909], ["Si", 0.1667, 1.0, 0.4909], ["Si", 0.3333, 0.3333, 0.4909], ["Si", 0.5, 0.6667, 0.4909], ["Si", 0.5, 0.1667, 0.4909], ["Si", 0.6667, 0.5, 0.4909], ["Si", 0.8333, 0.8333, 0.4909], ["Si", 0.6667, 1.0, 0.4909], ["Si", 0.8333, 0.3333, 0.4909], ["Si", 0.0, 0.6667, 0.4909], ["Si", 0.0, 0.1667, 0.4909], ["C", 0.1667, 0.6667, 0.477], ["C", 0.3333, 0.0, 0.477], ["C", 0.1667, 0.1667, 0.477], ["C", 0.3333, 0.5, 0.477], ["C", 0.5, 0.8333, 0.477], ["C", 0.5, 0.3333, 0.477], ["C", 0.6667, 0.6667, 0.477], ["C", 0.8333, 0.0, 0.477], ["C", 0.6667, 0.1667, 0.477], ["C", 0.8333, 0.5, 0.477], ["C", 0.0, 0.8333, 0.477], ["C", 0.0, 0.3333, 0.477], ["Si", 0.1667, 0.6667, 0.4356], ["Si", 0.3333, 0.0, 0.4356], ["Si", 0.1667, 0.1667, 0.4356], ["Si", 0.3333, 0.5, 0.4356], ["Si", 0.5, 0.8333, 0.4356], ["Si", 0.5, 0.3333, 0.4356], ["Si", 0.6667, 0.6667, 0.4356], ["Si", 0.8333, 0.0, 0.4356], ["Si", 0.6667, 0.1667, 0.4356], ["Si", 0.8333, 0.5, 0.4356], ["Si", 0.0, 0.8333, 0.4356], ["Si", 0.0, 0.3333, 0.4356], ["C", 1.0, 0.5, 0.4219], ["C", 0.1667, 0.8333, 0.4219], ["C", 0.0, 0.0, 0.4219], ["C", 0.1667, 0.3333, 0.4219], ["C", 0.3333, 0.6667, 0.4219], ["C", 0.3333, 0.1667, 0.4219], ["C", 0.5, 0.5, 0.4219], ["C", 0.6667, 0.8333, 0.4219], ["C", 0.5, 1.0, 0.4219], ["C", 0.6667, 0.3333, 0.4219], ["C", 0.8333, 0.6667, 0.4219], ["C", 0.8333, 0.1667, 0.4219], ["Si", 1.0, 0.5, 0.3804], ["Si", 0.1667, 0.8333, 0.3804], ["Si", 0.0, 0.0, 0.3804], ["Si", 0.1667, 0.3333, 0.3804], ["Si", 0.3333, 0.6667, 0.3804], ["Si", 0.3333, 0.1667, 0.3804], ["Si", 0.5, 0.5, 0.3804], ["Si", 0.6667, 0.8333, 0.3804], ["Si", 0.5, 1.0, 0.3804], ["Si", 0.6667, 0.3333, 0.3804], ["Si", 0.8333, 0.6667, 0.3804], ["Si", 0.8333, 0.1667, 0.3804], ["C", 0.1667, 0.6667, 0.3665], ["C", 0.3333, 0.0, 0.3665], ["C", 0.1667, 0.1667, 0.3665], ["C", 0.3333, 0.5, 0.3665], ["C", 0.5, 0.8333, 0.3665], ["C", 0.5, 0.3333, 0.3665], ["C", 0.6667, 0.6667, 0.3665], ["C", 0.8333, 0.0, 0.3665], ["C", 0.6667, 0.1667, 0.3665], ["C", 0.8333, 0.5, 0.3665], ["C", 0.0, 0.8333, 0.3665], ["C", 0.0, 0.3333, 0.3665], ["H", 0.1667, 0.6667, 0.343], ["H", 0.3333, 0.0, 0.343], ["H", 0.1667, 0.1667, 0.343], ["H", 0.3333, 0.5, 0.343], ["H", 0.5, 0.8333, 0.343], ["H", 0.5, 0.3333, 0.343], ["H", 0.6667, 0.6667, 0.343], ["H", 0.8333, 0.0, 0.343], ["H", 0.6667, 0.1667, 0.343], ["H", 0.8333, 0.5, 0.343], ["H", 0.0, 0.8333, 0.343], ["H", 0.0, 0.3333, 0.343], ["Si", 0.0006, 0.5006, 0.9991], ["Si", 0.1667, 0.8348, 0.0], ["Si", 0.0028, 0.0041, 0.9987], ["Si", 0.1726, 0.3406, 0.0001], ["Si", 0.3313, 0.6706, 0.9988], ["Si", 0.3343, 0.1714, 0.0012], ["Si", 0.5035, 0.5058, 0.0013], ["Si", 0.6674, 0.836, 0.9991], ["Si", 0.502, 0.0028, 0.9998], ["Si", 0.6682, 0.3365, 0.9997], ["Si", 0.836, 0.6732, 0.9977], ["Si", 0.8407, 0.1715, 0.999], ["C", 0.1655, 0.6687, 0.0137], ["C", 0.3345, 0.0027, 0.0136], ["C", 0.1674, 0.1695, 0.0137], ["C", 0.3372, 0.5069, 0.0141], ["C", 0.501, 0.8362, 0.0131], ["C", 0.5018, 0.3366, 0.0141], ["C", 0.6707, 0.6717, 0.0137], ["C", 0.8352, 0.002, 0.0131], ["C", 0.67, 0.1696, 0.0129], ["C", 0.834, 0.5043, 0.0125], ["C", 0.0015, 0.8369, 0.0131], ["C", 0.0035, 0.3369, 0.014], ["Si", 0.1663, 0.6667, 0.055], ["Si", 0.3334, 0.0001, 0.0552], ["Si", 0.1662, 0.1668, 0.0551], ["Si", 0.3338, 0.5015, 0.0552], ["Si", 0.5002, 0.8336, 0.0548], ["Si", 0.5004, 0.3339, 0.0554], ["Si", 0.6679, 0.6679, 0.055], ["Si", 0.8337, 0.0002, 0.0547], ["Si", 0.6675, 0.1672, 0.0548], ["Si", 0.8335, 0.5012, 0.0545], ["Si", 0.9998, 0.8337, 0.0547], ["Si", 0.0005, 0.3339, 0.055], ["C", 0.1667, 0.5, 0.0689], ["C", 0.3333, 0.8333, 0.0689], ["C", 0.1667, 1.0, 0.0689], ["C", 0.3333, 0.3333, 0.0689], ["C", 0.5, 0.6667, 0.0689], ["C", 0.5, 0.1667, 0.0689], ["C", 0.6667, 0.5, 0.0689], ["C", 0.8333, 0.8333, 0.0689], ["C", 0.6667, 1.0, 0.0689], ["C", 0.8333, 0.3333, 0.0689], ["C", 0.0, 0.6667, 0.0689], ["C", 0.0, 0.1667, 0.0689], ["Si", 0.1667, 0.5, 0.1105], ["Si", 0.3333, 0.8333, 0.1105], ["Si", 0.1667, 1.0, 0.1105], ["Si", 0.3333, 0.3333, 0.1105], ["Si", 0.5, 0.6667, 0.1105], ["Si", 0.5, 0.1667, 0.1105], ["Si", 0.6667, 0.5, 0.1105], ["Si", 0.8333, 0.8333, 0.1105], ["Si", 0.6667, 1.0, 0.1105], ["Si", 0.8333, 0.3333, 0.1105], ["Si", 0.0, 0.6667, 0.1105], ["Si", 0.0, 0.1667, 0.1105], ["C", 0.1667, 0.6667, 0.1243], ["C", 0.3333, 0.0, 0.1243], ["C", 0.1667, 0.1667, 0.1243], ["C", 0.3333, 0.5, 0.1243], ["C", 0.5, 0.8333, 0.1243], ["C", 0.5, 0.3333, 0.1243], ["C", 0.6667, 0.6667, 0.1243], ["C", 0.8333, 0.0, 0.1243], ["C", 0.6667, 0.1667, 0.1243], ["C", 0.8333, 0.5, 0.1243], ["C", 0.0, 0.8333, 0.1243], ["C", 0.0, 0.3333, 0.1243], ["Si", 0.1667, 0.6667, 0.1658], ["Si", 0.3333, 0.0, 0.1658], ["Si", 0.1667, 0.1667, 0.1658], ["Si", 0.3333, 0.5, 0.1658], ["Si", 0.5, 0.8333, 0.1658], ["Si", 0.5, 0.3333, 0.1658], ["Si", 0.6667, 0.6667, 0.1658], ["Si", 0.8333, 0.0, 0.1658], ["Si", 0.6667, 0.1667, 0.1658], ["Si", 0.8333, 0.5, 0.1658], ["Si", 0.0, 0.8333, 0.1658], ["Si", 0.0, 0.3333, 0.1658], ["C", 1.0, 0.5, 0.1795], ["C", 0.1667, 0.8333, 0.1795], ["C", 0.0, 0.0, 0.1795], ["C", 0.1667, 0.3333, 0.1795], ["C", 0.3333, 0.6667, 0.1795], ["C", 0.3333, 0.1667, 0.1795], ["C", 0.5, 0.5, 0.1795], ["C", 0.6667, 0.8333, 0.1795], ["C", 0.5, 1.0, 0.1795], ["C", 0.6667, 0.3333, 0.1795], ["C", 0.8333, 0.6667, 0.1795], ["C", 0.8333, 0.1667, 0.1795], ["Si", 1.0, 0.5, 0.221], ["Si", 0.1667, 0.8333, 0.221], ["Si", 0.0, 0.0, 0.221], ["Si", 0.1667, 0.3333, 0.221], ["Si", 0.3333, 0.6667, 0.221], ["Si", 0.3333, 0.1667, 0.221], ["Si", 0.5, 0.5, 0.221], ["Si", 0.6667, 0.8333, 0.221], ["Si", 0.5, 1.0, 0.221], ["Si", 0.6667, 0.3333, 0.221], ["Si", 0.8333, 0.6667, 0.221], ["Si", 0.8333, 0.1667, 0.221], ["C", 0.1667, 0.6667, 0.2349], ["C", 0.3333, 0.0, 0.2349], ["C", 0.1667, 0.1667, 0.2349], ["C", 0.3333, 0.5, 0.2349], ["C", 0.5, 0.8333, 0.2349], ["C", 0.5, 0.3333, 0.2349], ["C", 0.6667, 0.6667, 0.2349], ["C", 0.8333, 0.0, 0.2349], ["C", 0.6667, 0.1667, 0.2349], ["C", 0.8333, 0.5, 0.2349], ["C", 0.0, 0.8333, 0.2349], ["C", 0.0, 0.3333, 0.2349], ["H", 0.1667, 0.6667, 0.2583], ["H", 0.3333, 0.0, 0.2583], ["H", 0.1667, 0.1667, 0.2583], ["H", 0.3333, 0.5, 0.2583], ["H", 0.5, 0.8333, 0.2583], ["H", 0.5, 0.3333, 0.2583], ["H", 0.6667, 0.6667, 0.2583], ["H", 0.8333, 0.0, 0.2583], ["H", 0.6667, 0.1667, 0.2583], ["H", 0.8333, 0.5, 0.2583], ["H", 0.0, 0.8333, 0.2583], ["H", 0.0, 0.3333, 0.2583], ["La", 0.0509, 0.6203, 0.8062], ["O", 0.8299, 0.6701, 0.6364], ["O", 0.5211, 0.9359, 0.8293], ["O", 0.1676, 0.8237, 0.6356], ["O", 0.8745, 0.1489, 0.8554], ["La", 0.9456, 0.6431, 0.6726], ["Sn", 0.7826, 0.6241, 0.8807], ["O", 0.8426, 0.6902, 0.9615], ["O", 0.2926, 0.3885, 0.8527], ["O", 0.3972, 0.8021, 0.6874], ["O", 0.6487, 0.2426, 0.8503], ["O", 0.6798, 0.4421, 0.9038], ["Sn", 0.8193, 0.4445, 0.7445], ["O", 0.5191, 0.6241, 0.7014], ["O", 0.2467, 0.0473, 0.7388], ["O", 0.1895, 0.3898, 0.7588], ["Sn", 0.7083, 0.6956, 0.7285], ["O", 0.3862, 0.2148, 0.7874], ["O", 0.1995, 0.7298, 0.8576], ["O", 0.3855, 0.6885, 0.7509], ["O", 0.4866, 0.4698, 0.7519], ["O", 0.2247, 0.5034, 0.6892], ["O", 0.673, 0.3356, 0.638], ["O", 0.997, 0.4963, 0.9638], ["O", 0.5759, 0.4646, 0.8301], ["Sn", 0.337, 0.4993, 0.7276], ["O", 0.8624, 0.2757, 0.7447], ["O", 0.965, 0.7929, 0.9], ["O", 0.1892, 0.3492, 0.9652], ["O", 0.1581, 0.3312, 0.6374], ["O", 0.1616, 0.8622, 0.6904], ["La", 0.0656, 0.2531, 0.9254], ["Sn", 0.858, 0.3386, 0.8588], ["Sn", 0.8227, 0.9899, 0.664], ["O", 0.307, 0.1309, 0.639], ["La", 0.377, 0.4448, 0.7997], ["O", 0.8596, 0.3664, 0.6849], ["Sn", 0.3972, 0.9025, 0.8658], ["O", 0.4047, 0.4083, 0.911], ["O", 0.9351, 0.066, 0.7639], ["La", 0.4585, 0.2998, 0.8688], ["O", 0.511, 0.0146, 0.6357], ["La", 0.2567, 0.8106, 0.7355], ["O", 0.32, 0.3081, 0.7103], ["O", 0.3405, 0.1762, 0.9646], ["La", 0.4439, 0.638, 0.9268], ["O", 0.6647, 0.8304, 0.963], ["O", 0.8908, 0.5477, 0.8561], ["La", 0.1158, 0.011, 0.7871], ["La", 0.7341, 0.0187, 0.7355], ["La", 0.6046, 0.1999, 0.7995], ["O", 0.4972, 0.0065, 0.9634], ["Sn", 0.4187, 0.2527, 0.7424], ["O", 0.469, 0.1761, 0.9163], ["Sn", 0.6632, 0.1995, 0.6688], ["O", 0.5884, 0.7093, 0.7984], ["O", 0.258, 0.8258, 0.7869], ["O", 0.9021, 0.347, 0.9025], ["O", 0.5628, 0.9831, 0.7701], ["La", 0.7073, 0.9065, 0.8666], ["O", 0.9916, 0.1684, 0.6859], ["Sn", 0.3392, 0.9231, 0.664], ["O", 0.0111, 0.4985, 0.6376], ["Sn", 0.1291, 0.9541, 0.876], ["O", 0.8525, 0.1766, 0.9636], ["Sn", 0.9945, 0.2695, 0.7766], ["O", 0.1716, 0.8412, 0.9636], ["O", 0.323, 0.677, 0.9636], ["O", 0.0296, 0.598, 0.75], ["O", 0.9422, 0.7691, 0.7968], ["O", 0.0649, 0.4131, 0.8469], ["Sn", 0.4293, 0.6501, 0.6657], ["O", 0.7534, 0.4844, 0.7842], ["O", 0.4495, 0.7249, 0.8741], ["O", 0.6885, 0.7164, 0.9068], ["O", 0.0045, 0.0068, 0.9623], ["O", 0.12, 0.2337, 0.8063], ["O", 0.561, 0.986, 0.894], ["O", 0.8497, 0.0145, 0.912], ["Sn", 0.8352, 0.8533, 0.9376], ["O", 0.3234, 0.0404, 0.8547], ["Sn", 0.2584, 0.5668, 0.8604], ["O", 0.9843, 0.9967, 0.6382], ["Sn", 0.0846, 0.2123, 0.8496], ["O", 0.3228, 0.6815, 0.6343], ["O", 0.2954, 0.6122, 0.8149], ["Sn", 0.7321, 0.6415, 0.8077], ["O", 0.6116, 0.2659, 0.7421], ["O", 0.6551, 0.8377, 0.6383], ["O", 0.8824, 0.3303, 0.8032], ["O", 0.5124, 0.5092, 0.9654], ["La", 0.6994, 0.1674, 0.9266], ["Sn", 0.3329, 0.0074, 0.9418], ["O", 0.6904, 0.0429, 0.6863], ["Sn", 0.4443, 0.7973, 0.7933], ["O", 0.8322, 0.8651, 0.6958], ["La", 0.0612, 0.618, 0.9229], ["O", 0.7724, 0.739, 0.8481], ["O", 0.0467, 0.0031, 0.8405], ["O", 0.2038, 0.5265, 0.9045], ["O", 0.4833, 0.5284, 0.639], ["O", 0.4633, 0.113, 0.6866], ["O", 0.7828, 0.5615, 0.7136], ["La", 0.1764, 0.101, 0.6845], ["O", 0.2471, 0.892, 0.9054], ["Sn", 0.0338, 0.3574, 0.6676], ["Sn", 0.5234, 0.3669, 0.9383], ["O", 0.6592, 0.332, 0.9635], ["O", 0.1564, 0.1485, 0.8888], ["O", 0.832, 0.1696, 0.6374]]}, "structure_after_r2scan": {"lattice_angstrom": [[9.228, 5.328, 0.0], [-9.228, 5.328, 0.0], [0.0, 0.0, 45.569]], "sites_fractional": [["Si", 0.9981, 0.4978, 0.6025], ["Si", 0.1655, 0.8358, 0.6001], ["Si", 0.994, 0.9962, 0.6018], ["Si", 0.163, 0.3322, 0.6019], ["Si", 0.3279, 0.6672, 0.5995], ["Si", 0.3293, 0.1662, 0.6023], ["Si", 0.4946, 0.5019, 0.6026], ["Si", 0.6616, 0.8301, 0.6012], ["Si", 0.4983, 0.0002, 0.5999], ["Si", 0.663, 0.332, 0.6032], ["Si", 0.8301, 0.6662, 0.6021], ["Si", 0.8315, 0.166, 0.6006], ["C", 0.1614, 0.6657, 0.5874], ["C", 0.3327, 0.0016, 0.587], ["C", 0.1618, 0.1648, 0.5884], ["C", 0.3285, 0.4994, 0.5877], ["C", 0.4971, 0.8325, 0.5871], ["C", 0.4977, 0.3347, 0.5893], ["C", 0.6633, 0.6653, 0.5879], ["C", 0.8289, 0.998, 0.5879], ["C", 0.6654, 0.1674, 0.588], ["C", 0.8309, 0.4982, 0.589], ["C", 0.997, 0.8329, 0.5877], ["C", 0.9973, 0.3325, 0.5878], ["Si", 0.1651, 0.666, 0.546], ["Si", 0.3333, 0.0006, 0.5459], ["Si", 0.1657, 0.1662, 0.5466], ["Si", 0.3325, 0.4995, 0.5462], ["Si", 0.4998, 0.8331, 0.5458], ["Si", 0.4999, 0.3339, 0.547], ["Si", 0.666, 0.6661, 0.5465], ["Si", 0.8327, 0.9995, 0.5462], ["Si", 0.6665, 0.1672, 0.5462], ["Si", 0.8328, 0.4995, 0.5469], ["Si", 0.9995, 0.8334, 0.5462], ["Si", 0.9997, 0.3333, 0.5462], ["C", 0.1667, 0.5, 0.5324], ["C", 0.3333, 0.8333, 0.5324], ["C", 0.1667, 1.0, 0.5324], ["C", 0.3333, 0.3333, 0.5324], ["C", 0.5, 0.6667, 0.5324], ["C", 0.5, 0.1667, 0.5324], ["C", 0.6667, 0.5, 0.5324], ["C", 0.8333, 0.8333, 0.5324], ["C", 0.6667, 1.0, 0.5324], ["C", 0.8333, 0.3333, 0.5324], ["C", 0.0, 0.6667, 0.5324], ["C", 0.0, 0.1667, 0.5324], ["Si", 0.1667, 0.5, 0.4909], ["Si", 0.3333, 0.8333, 0.4909], ["Si", 0.1667, 1.0, 0.4909], ["Si", 0.3333, 0.3333, 0.4909], ["Si", 0.5, 0.6667, 0.4909], ["Si", 0.5, 0.1667, 0.4909], ["Si", 0.6667, 0.5, 0.4909], ["Si", 0.8333, 0.8333, 0.4909], ["Si", 0.6667, 1.0, 0.4909], ["Si", 0.8333, 0.3333, 0.4909], ["Si", 0.0, 0.6667, 0.4909], ["Si", 0.0, 0.1667, 0.4909], ["C", 0.1667, 0.6667, 0.477], ["C", 0.3333, 0.0, 0.477], ["C", 0.1667, 0.1667, 0.477], ["C", 0.3333, 0.5, 0.477], ["C", 0.5, 0.8333, 0.477], ["C", 0.5, 0.3333, 0.477], ["C", 0.6667, 0.6667, 0.477], ["C", 0.8333, 0.0, 0.477], ["C", 0.6667, 0.1667, 0.477], ["C", 0.8333, 0.5, 0.477], ["C", 0.0, 0.8333, 0.477], ["C", 0.0, 0.3333, 0.477], ["Si", 0.1667, 0.6667, 0.4356], ["Si", 0.3333, 0.0, 0.4356], ["Si", 0.1667, 0.1667, 0.4356], ["Si", 0.3333, 0.5, 0.4356], ["Si", 0.5, 0.8333, 0.4356], ["Si", 0.5, 0.3333, 0.4356], ["Si", 0.6667, 0.6667, 0.4356], ["Si", 0.8333, 0.0, 0.4356], ["Si", 0.6667, 0.1667, 0.4356], ["Si", 0.8333, 0.5, 0.4356], ["Si", 0.0, 0.8333, 0.4356], ["Si", 0.0, 0.3333, 0.4356], ["C", 1.0, 0.5, 0.4219], ["C", 0.1667, 0.8333, 0.4219], ["C", 0.0, 0.0, 0.4219], ["C", 0.1667, 0.3333, 0.4219], ["C", 0.3333, 0.6667, 0.4219], ["C", 0.3333, 0.1667, 0.4219], ["C", 0.5, 0.5, 0.4219], ["C", 0.6667, 0.8333, 0.4219], ["C", 0.5, 1.0, 0.4219], ["C", 0.6667, 0.3333, 0.4219], ["C", 0.8333, 0.6667, 0.4219], ["C", 0.8333, 0.1667, 0.4219], ["Si", 1.0, 0.5, 0.3804], ["Si", 0.1667, 0.8333, 0.3804], ["Si", 0.0, 0.0, 0.3804], ["Si", 0.1667, 0.3333, 0.3804], ["Si", 0.3333, 0.6667, 0.3804], ["Si", 0.3333, 0.1667, 0.3804], ["Si", 0.5, 0.5, 0.3804], ["Si", 0.6667, 0.8333, 0.3804], ["Si", 0.5, 1.0, 0.3804], ["Si", 0.6667, 0.3333, 0.3804], ["Si", 0.8333, 0.6667, 0.3804], ["Si", 0.8333, 0.1667, 0.3804], ["C", 0.1667, 0.6667, 0.3665], ["C", 0.3333, 0.0, 0.3665], ["C", 0.1667, 0.1667, 0.3665], ["C", 0.3333, 0.5, 0.3665], ["C", 0.5, 0.8333, 0.3665], ["C", 0.5, 0.3333, 0.3665], ["C", 0.6667, 0.6667, 0.3665], ["C", 0.8333, 0.0, 0.3665], ["C", 0.6667, 0.1667, 0.3665], ["C", 0.8333, 0.5, 0.3665], ["C", 0.0, 0.8333, 0.3665], ["C", 0.0, 0.3333, 0.3665], ["H", 0.1667, 0.6667, 0.343], ["H", 0.3333, 0.0, 0.343], ["H", 0.1667, 0.1667, 0.343], ["H", 0.3333, 0.5, 0.343], ["H", 0.5, 0.8333, 0.343], ["H", 0.5, 0.3333, 0.343], ["H", 0.6667, 0.6667, 0.343], ["H", 0.8333, 0.0, 0.343], ["H", 0.6667, 0.1667, 0.343], ["H", 0.8333, 0.5, 0.343], ["H", 0.0, 0.8333, 0.343], ["H", 0.0, 0.3333, 0.343], ["Si", 0.9994, 0.4977, 0.9999], ["Si", 0.1678, 0.8328, 0.9999], ["Si", 0.0047, 0.002, 0.9999], ["Si", 0.1711, 0.337, 0.9998], ["Si", 0.3317, 0.667, 0.9984], ["Si", 0.335, 0.1677, 0.0008], ["Si", 0.5045, 0.502, 0.0014], ["Si", 0.6679, 0.8328, 0.9996], ["Si", 0.5049, 0.0008, 0.0001], ["Si", 0.6699, 0.3333, 0.0005], ["Si", 0.837, 0.6695, 0.9991], ["Si", 0.8406, 0.1679, 0.9992], ["C", 0.1667, 0.6665, 0.0134], ["C", 0.3359, 0.0004, 0.0133], ["C", 0.1694, 0.1684, 0.0136], ["C", 0.3372, 0.5035, 0.0135], ["C", 0.501, 0.8328, 0.0129], ["C", 0.502, 0.3332, 0.014], ["C", 0.6703, 0.6685, 0.0139], ["C", 0.8357, 0.9991, 0.0133], ["C", 0.6713, 0.1672, 0.0134], ["C", 0.8341, 0.5015, 0.0134], ["C", 0.0031, 0.8347, 0.0135], ["C", 0.0035, 0.3341, 0.014], ["Si", 0.1666, 0.6665, 0.0549], ["Si", 0.3336, 0.9998, 0.0551], ["Si", 0.1668, 0.1668, 0.0551], ["Si", 0.3338, 0.501, 0.055], ["Si", 0.5001, 0.8329, 0.0548], ["Si", 0.5002, 0.3331, 0.0554], ["Si", 0.6676, 0.6673, 0.0552], ["Si", 0.8337, 0.9997, 0.0549], ["Si", 0.6678, 0.1667, 0.055], ["Si", 0.8334, 0.5005, 0.055], ["Si", 0.0003, 0.8332, 0.055], ["Si", 0.0006, 0.3334, 0.055], ["C", 0.1667, 0.5, 0.0689], ["C", 0.3333, 0.8333, 0.0689], ["C", 0.1667, 1.0, 0.0689], ["C", 0.3333, 0.3333, 0.0689], ["C", 0.5, 0.6667, 0.0689], ["C", 0.5, 0.1667, 0.0689], ["C", 0.6667, 0.5, 0.0689], ["C", 0.8333, 0.8333, 0.0689], ["C", 0.6667, 1.0, 0.0689], ["C", 0.8333, 0.3333, 0.0689], ["C", 0.0, 0.6667, 0.0689], ["C", 0.0, 0.1667, 0.0689], ["Si", 0.1667, 0.5, 0.1105], ["Si", 0.3333, 0.8333, 0.1105], ["Si", 0.1667, 1.0, 0.1105], ["Si", 0.3333, 0.3333, 0.1105], ["Si", 0.5, 0.6667, 0.1105], ["Si", 0.5, 0.1667, 0.1105], ["Si", 0.6667, 0.5, 0.1105], ["Si", 0.8333, 0.8333, 0.1105], ["Si", 0.6667, 1.0, 0.1105], ["Si", 0.8333, 0.3333, 0.1105], ["Si", 0.0, 0.6667, 0.1105], ["Si", 0.0, 0.1667, 0.1105], ["C", 0.1667, 0.6667, 0.1243], ["C", 0.3333, 0.0, 0.1243], ["C", 0.1667, 0.1667, 0.1243], ["C", 0.3333, 0.5, 0.1243], ["C", 0.5, 0.8333, 0.1243], ["C", 0.5, 0.3333, 0.1243], ["C", 0.6667, 0.6667, 0.1243], ["C", 0.8333, 0.0, 0.1243], ["C", 0.6667, 0.1667, 0.1243], ["C", 0.8333, 0.5, 0.1243], ["C", 0.0, 0.8333, 0.1243], ["C", 0.0, 0.3333, 0.1243], ["Si", 0.1667, 0.6667, 0.1658], ["Si", 0.3333, 0.0, 0.1658], ["Si", 0.1667, 0.1667, 0.1658], ["Si", 0.3333, 0.5, 0.1658], ["Si", 0.5, 0.8333, 0.1658], ["Si", 0.5, 0.3333, 0.1658], ["Si", 0.6667, 0.6667, 0.1658], ["Si", 0.8333, 0.0, 0.1658], ["Si", 0.6667, 0.1667, 0.1658], ["Si", 0.8333, 0.5, 0.1658], ["Si", 0.0, 0.8333, 0.1658], ["Si", 0.0, 0.3333, 0.1658], ["C", 1.0, 0.5, 0.1795], ["C", 0.1667, 0.8333, 0.1795], ["C", 0.0, 0.0, 0.1795], ["C", 0.1667, 0.3333, 0.1795], ["C", 0.3333, 0.6667, 0.1795], ["C", 0.3333, 0.1667, 0.1795], ["C", 0.5, 0.5, 0.1795], ["C", 0.6667, 0.8333, 0.1795], ["C", 0.5, 1.0, 0.1795], ["C", 0.6667, 0.3333, 0.1795], ["C", 0.8333, 0.6667, 0.1795], ["C", 0.8333, 0.1667, 0.1795], ["Si", 1.0, 0.5, 0.221], ["Si", 0.1667, 0.8333, 0.221], ["Si", 0.0, 0.0, 0.221], ["Si", 0.1667, 0.3333, 0.221], ["Si", 0.3333, 0.6667, 0.221], ["Si", 0.3333, 0.1667, 0.221], ["Si", 0.5, 0.5, 0.221], ["Si", 0.6667, 0.8333, 0.221], ["Si", 0.5, 1.0, 0.221], ["Si", 0.6667, 0.3333, 0.221], ["Si", 0.8333, 0.6667, 0.221], ["Si", 0.8333, 0.1667, 0.221], ["C", 0.1667, 0.6667, 0.2349], ["C", 0.3333, 0.0, 0.2349], ["C", 0.1667, 0.1667, 0.2349], ["C", 0.3333, 0.5, 0.2349], ["C", 0.5, 0.8333, 0.2349], ["C", 0.5, 0.3333, 0.2349], ["C", 0.6667, 0.6667, 0.2349], ["C", 0.8333, 0.0, 0.2349], ["C", 0.6667, 0.1667, 0.2349], ["C", 0.8333, 0.5, 0.2349], ["C", 0.0, 0.8333, 0.2349], ["C", 0.0, 0.3333, 0.2349], ["H", 0.1667, 0.6667, 0.2583], ["H", 0.3333, 0.0, 0.2583], ["H", 0.1667, 0.1667, 0.2583], ["H", 0.3333, 0.5, 0.2583], ["H", 0.5, 0.8333, 0.2583], ["H", 0.5, 0.3333, 0.2583], ["H", 0.6667, 0.6667, 0.2583], ["H", 0.8333, 0.0, 0.2583], ["H", 0.6667, 0.1667, 0.2583], ["H", 0.8333, 0.5, 0.2583], ["H", 0.0, 0.8333, 0.2583], ["H", 0.0, 0.3333, 0.2583], ["La", 0.0748, 0.5917, 0.8048], ["O", 0.8316, 0.6698, 0.6375], ["O", 0.5573, 0.9084, 0.8284], ["O", 0.1717, 0.8435, 0.6359], ["O", 0.9324, 0.1468, 0.8594], ["La", 0.9107, 0.6053, 0.6749], ["Sn", 0.8001, 0.6059, 0.8802], ["O", 0.8436, 0.6831, 0.9629], ["O", 0.2969, 0.3488, 0.8528], ["O", 0.4013, 0.7585, 0.689], ["O", 0.6731, 0.213, 0.853], ["O", 0.6839, 0.4275, 0.9038], ["Sn", 0.8128, 0.4159, 0.742], ["O", 0.4779, 0.5344, 0.6992], ["O", 0.2501, 0.9767, 0.7403], ["O", 0.1834, 0.3909, 0.7624], ["Sn", 0.6269, 0.6334, 0.7343], ["O", 0.3893, 0.1717, 0.7834], ["O", 0.2204, 0.7453, 0.8535], ["O", 0.4439, 0.6588, 0.748], ["O", 0.4727, 0.4143, 0.7483], ["O", 0.1969, 0.4584, 0.6909], ["O", 0.6658, 0.326, 0.6397], ["O", 0.9905, 0.4916, 0.9646], ["O", 0.5726, 0.4131, 0.8264], ["Sn", 0.3015, 0.4243, 0.7263], ["O", 0.8605, 0.2548, 0.7502], ["O", 0.9954, 0.7492, 0.8955], ["O", 0.1826, 0.3424, 0.9644], ["O", 0.16, 0.3361, 0.6381], ["O", 0.1483, 0.7923, 0.6894], ["La", 0.102, 0.23, 0.9234], ["Sn", 0.8883, 0.3251, 0.8559], ["Sn", 0.8048, 0.9732, 0.6632], ["O", 0.3186, 0.1592, 0.6376], ["La", 0.3854, 0.3969, 0.7979], ["O", 0.8404, 0.3412, 0.6871], ["Sn", 0.4353, 0.8871, 0.8651], ["O", 0.4008, 0.3839, 0.9122], ["O", 0.9398, 0.0408, 0.7632], ["La", 0.4758, 0.274, 0.8708], ["O", 0.5031, 0.0011, 0.6364], ["La", 0.2547, 0.7539, 0.733], ["O", 0.2665, 0.2237, 0.7157], ["O", 0.3428, 0.1683, 0.9636], ["La", 0.4594, 0.6303, 0.9278], ["O", 0.6663, 0.8242, 0.9631], ["O", 0.872, 0.5194, 0.8474], ["La", 0.1017, 0.965, 0.7818], ["La", 0.7393, 0.0123, 0.7331], ["La", 0.6096, 0.1663, 0.804], ["O", 0.5058, 0.0026, 0.9636], ["Sn", 0.411, 0.1863, 0.7391], ["O", 0.4829, 0.1634, 0.9171], ["Sn", 0.6295, 0.1754, 0.6695], ["O", 0.6456, 0.6707, 0.7822], ["O", 0.2855, 0.7663, 0.7841], ["O", 0.9245, 0.3506, 0.8997], ["O", 0.5827, 0.9613, 0.7709], ["La", 0.7421, 0.8983, 0.8687], ["O", 0.9726, 0.1341, 0.6863], ["Sn", 0.3304, 0.8601, 0.6627], ["O", 0.0022, 0.4888, 0.6391], ["Sn", 0.1647, 0.8968, 0.8703], ["O", 0.85, 0.1671, 0.9638], ["Sn", 0.9939, 0.2349, 0.7795], ["O", 0.1744, 0.8373, 0.9631], ["O", 0.3237, 0.6676, 0.9625], ["O", 0.0246, 0.5667, 0.7456], ["O", 0.9556, 0.7241, 0.7957], ["O", 0.0945, 0.4447, 0.842], ["Sn", 0.3968, 0.5916, 0.6657], ["O", 0.7515, 0.4263, 0.7832], ["O", 0.4622, 0.7078, 0.8748], ["O", 0.7159, 0.7109, 0.907], ["O", 0.0115, 0.0037, 0.9635], ["O", 0.1312, 0.1955, 0.8055], ["O", 0.5969, 0.9705, 0.8942], ["O", 0.8801, 0.004, 0.9125], ["Sn", 0.8412, 0.8454, 0.9406], ["O", 0.3746, 0.0331, 0.8528], ["Sn", 0.2855, 0.5341, 0.8601], ["O", 0.9775, 0.9868, 0.6385], ["Sn", 0.1136, 0.1522, 0.8492], ["O", 0.322, 0.6782, 0.6359], ["O", 0.3627, 0.5929, 0.817], ["Sn", 0.7531, 0.5872, 0.8092], ["O", 0.6126, 0.2349, 0.7295], ["O", 0.654, 0.8272, 0.6377], ["O", 0.8817, 0.2776, 0.8091], ["O", 0.516, 0.5016, 0.9652], ["La", 0.7216, 0.1754, 0.9258], ["Sn", 0.3418, 0.9947, 0.9415], ["O", 0.6713, 0.0256, 0.6846], ["Sn", 0.4778, 0.7703, 0.7916], ["O", 0.7489, 0.8171, 0.7083], ["La", 0.0928, 0.6054, 0.925], ["O", 0.7523, 0.6963, 0.8465], ["O", 0.0735, 0.9527, 0.8368], ["O", 0.2248, 0.5027, 0.9029], ["O", 0.4823, 0.5115, 0.6383], ["O", 0.4221, 0.0631, 0.6853], ["O", 0.7665, 0.56, 0.7215], ["La", 0.177, 0.0594, 0.6754], ["O", 0.2845, 0.8696, 0.9054], ["Sn", 0.0064, 0.3244, 0.6658], ["Sn", 0.5258, 0.3524, 0.9394], ["O", 0.6646, 0.3267, 0.9641], ["O", 0.1847, 0.0927, 0.8865], ["O", 0.8354, 0.1635, 0.6377]]}, "definitions": "The barrier for holes is the channel's valence edge less the insulator's, and that for electrons is the insulator's conduction edge less the channel's. By our own rule, the glass's valence edge passes over one filled level for every 20 anions, which in oxides usually puts it 0.2 to 0.7 eV under the highest, and with nitrogen can put it further. Its conduction edge passes over up to as many empty levels that are spread over fewer than ten atoms.", "run_times": ["r²SCAN and HSE06 on the channel's crystal (8 atoms): 8 s on 16 vCPUs (Intel Xeon).", "melt, quench and vibrations of the glass with PET-MAD, 6 runs (98 atoms): 1,470 to 5,160 s each on 4 vCPUs (AMD EPYC).", "r²SCAN relaxation of the glass in the DFT code, 6 runs (98 atoms): 181 to 805 s each on 16 vCPUs (AMD EPYC, Intel Xeon).", "levels of the glass in the DFT code, once with HSE06 and twice with dielectric-dependent PBE0, 6 runs (98 atoms): 335 to 535 s each on 16 vCPUs (AMD EPYC, Intel Xeon).", "melt and quench of the insulator on the channel with PET-MAD, 10 runs (278 atoms): 742 to 1,832 s each on 16 vCPUs (AMD EPYC, Intel Xeon).", "r²SCAN relaxation of the stack in the DFT code, 10 runs (374 atoms): 256 to 537 s each on 16 vCPUs (Intel Xeon)."]}